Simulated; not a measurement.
{"film": "organosilicate glass (SiCOH) with one methyl group to each Si", "gas": "NH₃", "method": "Plane-wave PAW DFT in VASP 6.6.1, at Γ, in fixed periodic cells with one neutral molecule or atom of the gas. The learned potential PET-MAD-S 1.6, with D3, proposed the sites and paths, and chose the optimiser's steps. Any structure here was then relaxed on r²SCAN+rVV10's own forces, with a cutoff of 400 eV and VASP's standard PAW datasets for most non-metals. Those settings also gave the vibrations, and leave multiple bonds such as N₂'s about 1% too long. Energies are single points at those structures, with more accurate datasets and a cutoff of 600 eV, in r²SCAN+rVV10, rev-vdW-DF2, PBE0-D3(BJ) and r²SCAN. The last lacks long-range dispersion, and any of them may prefer another site or path than the first's. Spin is assumed to be absent. Energies have no zero-point or thermal term, unless they say so.", "cells": "The film is modelled by 5 periodic cells, with no surface, which were chosen from 12 for a low energy and a wide gap. Each was built from chosen groups, with no dangling bond, by Wooten, Winer and Weaire's bond switching on our own rough springs, at a chosen 1.3 g/cm³, so its chemistry is assumed, and a deposited film has more defects. The learned potential PET-MAD-S 1.6 then relaxed each, with or without a brief anneal, and kept whichever of 70 or more local disturbances lowered it, and r²SCAN+rVV10 relaxed it to zero stress. This case tried 5 of them, with their atoms relaxed again in VASP.", "check_against_measurements": "This case has no verdict of its own. r²SCAN+rVV10's medians, with zero-point energy, were compared with measurements by marks that were set beforehand. For He, Ne, H₂, O₂, Ar and N₂ in plain, melt-quenched amorphous SiO₂ they're 0.07 eV from silica glass's heats of solution on average, and five bind too strongly. That passes the mark of 0.1 eV, but is 64% of their mean size, so it shows little more than that they're small. SiO₂ of ordinary density that was built by bond switching does the same.", "known_errors": "These are in r²SCAN+rVV10, with percentages of the values' mean size. A case's cells scatter by 0.12 eV (33%) on average, as a standard deviation, so a median of five is itself rough. In cells of 22 films, nearly all of light elements, eight k-points, relaxing at the final settings, or single points in a second code (our DFT code) each moved the value by at most 0.006 eV (under 2%) on average, as did eight copies of the cell with one molecule, in the learned potential. A harder search from another seed found a site more than 0.05 eV lower in 1 of 30 cells, by 0.38 eV (57% of that one).", "film_alone": {"atoms_in_a_cell": {"Si": 22, "C": 22, "O": 33, "H": 66}, "density_g_per_cm3": 1.49, "median_gap_at_Γ_eV": {"r²SCAN+rVV10": 5.89, "rev-vdW-DF2": 5.12, "PBE0-D3(BJ)": 7.6, "r²SCAN": 6.04}}, "definitions": "A cell's energy of solution is that of moving one molecule or atom from the vacuum to the lowest site found in that cell, and is negative where it binds. The gas has to stay whole, with no new covalent bond, though it may bind to a metal's ion, and H₂O, NH₃, HF and H₂ to any cation. The potential relaxed it from dozens of starts in each cell, and r²SCAN+rVV10 from the lowest few of those. A real film also has rare sites that cells so small lack, which could hold the first of a gas more tightly. The gas's vibrations are harmonic, with the film held. One whose force constant is negative or under 0.05 eV/Å² is listed as soft, and is raised to that wherever it's used. The film's strain energy is that of its atoms as they stand, with the gas taken away, minus the relaxed film's. Two of the film's atoms count as bonded up to 0.33 Å beyond their covalent radii's sum, but not a metal to a metal, Si or Ge, nor two cations that only share an edge. A bond is listed as broken or made only if their distance also changes by more than 0.5 Å.", "cells_with_a_value": 5, "free_gas_in_r²SCAN+rVV10": {"bonds_Å": [1.017, 1.017, 1.018], "wavenumbers_per_cm": [1030, 1650, 1650, 3460, 3580, 3580]}, "median_energy_of_solution_eV": {"r²SCAN+rVV10": -0.43, "rev-vdW-DF2": -0.38, "PBE0-D3(BJ)": -0.38, "r²SCAN": -0.22}, "methods_with_dispersion_agree": {"on_the_sign": true, "spread_eV": 0.05, "as_a_percent_of_r²SCAN+rVV10's": 12}, "r²SCAN+rVV10's_median_with_the_gas's_zero-point_energy_eV": -0.36, "by_cell": {"cell 1": {"energy_above_the_free_gas_eV": {"r²SCAN+rVV10": -0.47, "rev-vdW-DF2": -0.44, "PBE0-D3(BJ)": -0.45, "r²SCAN": -0.27}, "r²SCAN+rVV10": {"zero-point_energy_above_the_free_gas's_eV": 0.06, "gas's_wavenumbers_per_cm": [90, 100, 130, 220, 250, 330, 1040, 1630, 1650, 3430, 3550, 3560], "gas's_bonds_Å": [1.02, 1.02, 1.02], "nearest_contacts_Å": "H···O 2.35, H···H 2.36, H···H 2.39, H···H 2.45, H···H 2.59, H···O 2.71", "gas's_Bader_charge": 0.02, "from_its_centre_to_the_untouched_film's_nearest_atom_Å": 2.51, "film's_largest_move_Å": "H 0.23", "film's_strain_energy_eV": 0.02, "film's_bonds_changed": "none", "gas's_atoms_from_its_centre_Å": "N -0.03 -0.01 -0.06; H -0.58 -0.36 0.73; H 0.85 -0.52 -0.07; H 0.20 0.96 0.14", "film's_atoms_within_4_Å_of_that_centre": "H -2.38 0.53 -0.67; H -1.25 -2.07 -1.09; H -0.87 1.69 2.11; H -0.72 1.49 -2.39; H 0.36 -1.79 2.39; O 2.74 -1.35 -1.20; O 2.91 1.24 -1.07; H 0.90 2.17 -2.44; C -1.64 -3.00 -0.65; H -0.84 -3.41 -0.02; C -0.14 2.37 -2.70; C -3.45 0.80 -0.66; O -2.84 -1.64 1.53; O 3.15 1.08 1.54; O 1.94 3.16 0.42; H 0.91 0.67 3.65; Si 3.19 2.10 0.28; O 1.88 -3.34 0.24; H 0.48 -2.85 -2.54; H -0.47 3.22 -2.08; C -1.56 2.34 2.65; H -3.75 0.94 0.38; Si 3.50 -0.07 -1.84; C 0.72 -2.76 2.76"}}, "cell 2": {"energy_above_the_free_gas_eV": {"r²SCAN+rVV10": -0.38, "rev-vdW-DF2": -0.36, "PBE0-D3(BJ)": -0.35, "r²SCAN": -0.18}, "r²SCAN+rVV10": {"zero-point_energy_above_the_free_gas's_eV": 0.06, "gas's_wavenumbers_per_cm": ["soft", 100, 130, 210, 240, 280, 1030, 1630, 1640, 3430, 3550, 3560], "gas's_bonds_Å": [1.019, 1.02, 1.02], "nearest_contacts_Å": "H···H 2.29, H···H 2.46, N···H 2.48, H···O 2.53, H···H 2.59, H···H 2.60", "gas's_Bader_charge": 0.01, "from_its_centre_to_the_untouched_film's_nearest_atom_Å": 1.94, "film's_largest_move_Å": "H 0.65", "film's_strain_energy_eV": 0.07, "film's_bonds_changed": "none", "gas's_atoms_from_its_centre_Å": "N 0.06 -0.01 -0.01; H -0.05 0.63 0.77; H -0.37 0.42 -0.83; H -0.48 -0.85 0.22", "film's_atoms_within_4_Å_of_that_centre": "H 1.80 -0.92 1.51; H -0.51 -1.41 -2.19; H 1.23 -2.53 -0.96; H 2.79 -0.80 -0.78; H 0.36 3.02 0.37; H -1.17 2.87 -0.51; H -3.06 -0.87 -0.07; H 2.74 1.95 0.20; O -0.09 0.83 3.29; C 2.07 -0.82 2.57; C -0.27 3.49 -0.40; C -1.33 -1.60 -2.88; Si 0.57 -0.63 3.61; H 0.28 3.47 -1.34; O -0.56 -1.75 3.29; H -1.59 -0.65 -3.35; H 2.70 0.06 2.67; H -3.14 0.88 1.99; C 1.02 -3.60 -1.01; O 0.00 -3.62 1.56; H 0.00 -3.72 -1.37; C -3.68 -1.17 -0.91; C 3.52 -1.08 -1.55"}}, "cell 3": {"energy_above_the_free_gas_eV": {"r²SCAN+rVV10": -0.43, "rev-vdW-DF2": -0.38, "PBE0-D3(BJ)": -0.38, "r²SCAN": -0.22}, "r²SCAN+rVV10": {"zero-point_energy_above_the_free_gas's_eV": 0.06, "gas's_wavenumbers_per_cm": ["soft", 110, 120, 200, 230, 280, 1090, 1630, 1660, 3430, 3530, 3550], "gas's_bonds_Å": [1.019, 1.021, 1.021], "nearest_contacts_Å": "H···O 2.27, H···H 2.28, H···H 2.30, H···H 2.50, H···H 2.54, H···H 2.58", "gas's_Bader_charge": 0.0, "from_its_centre_to_the_untouched_film's_nearest_atom_Å": 2.37, "film's_largest_move_Å": "H 0.42", "film's_strain_energy_eV": 0.04, "film's_bonds_changed": "none", "gas's_atoms_from_its_centre_Å": "N 0.02 -0.06 0.03; H -0.69 0.42 0.58; H 0.77 0.63 -0.11; H -0.41 -0.22 -0.88", "film's_atoms_within_4_Å_of_that_centre": "H 0.22 0.85 2.62; H 1.24 -0.39 -2.47; H -0.94 -2.60 1.14; H -0.86 1.48 -2.66; H 1.84 0.16 2.59; H 3.17 -0.10 0.25; O -2.77 1.19 1.09; H 1.61 -2.72 -0.90; H -0.17 -2.17 -2.54; H 1.68 -2.21 1.89; C 1.25 0.99 2.97; H 1.38 1.36 -2.77; O -3.15 -0.02 -1.24; C 1.80 0.38 -3.02; O 2.21 2.67 0.85; H -1.61 -2.75 -1.69; H -0.29 3.47 -1.10; Si -3.77 0.22 0.24; H -3.07 -1.84 1.40; H 2.83 0.37 -2.67; C -1.07 -3.68 1.04; C -1.84 1.80 -3.03; H 3.11 -2.00 -1.50; C -1.06 -2.80 -2.64"}}, "cell 4": {"energy_above_the_free_gas_eV": {"r²SCAN+rVV10": -0.38, "rev-vdW-DF2": -0.35, "PBE0-D3(BJ)": -0.36, "r²SCAN": -0.2}, "r²SCAN+rVV10": {"zero-point_energy_above_the_free_gas's_eV": 0.05, "gas's_wavenumbers_per_cm": ["soft", 100, 120, 150, 220, 260, 1090, 1640, 1660, 3430, 3540, 3560], "gas's_bonds_Å": [1.019, 1.02, 1.021], "nearest_contacts_Å": "H···O 2.27, H···H 2.29, H···H 2.34, H···H 2.39, H···H 2.52, H···O 2.53", "gas's_Bader_charge": -0.01, "from_its_centre_to_the_untouched_film's_nearest_atom_Å": 2.46, "film's_largest_move_Å": "H 0.56", "film's_strain_energy_eV": 0.03, "film's_bonds_changed": "none", "gas's_atoms_from_its_centre_Å": "N -0.02 0.05 0.05; H 0.14 0.51 -0.84; H 0.84 -0.46 0.26; H -0.71 -0.68 -0.13", "film's_atoms_within_4_Å_of_that_centre": "H 1.61 1.92 0.86; H -0.97 2.50 -1.09; H -1.46 -0.49 2.51; H 0.82 -2.84 0.30; H 2.85 -0.91 -1.20; O -2.39 -2.19 0.17; H 2.22 -2.14 1.14; H -2.47 1.64 -1.46; O 1.85 1.91 -2.06; C 1.89 -2.97 0.51; C -1.92 2.57 -1.63; C 2.46 2.56 0.63; O 0.96 -0.08 -3.51; O -2.71 -1.09 -2.19; C -2.32 -1.10 2.80; H -3.75 0.61 0.28; H 2.43 -2.94 -0.44; Si 2.32 0.66 -3.00; Si -3.51 -1.58 -0.85; Si -2.41 -2.61 1.75; C 3.39 -0.49 -2.05"}}, "cell 5": {"energy_above_the_free_gas_eV": {"r²SCAN+rVV10": -0.43, "rev-vdW-DF2": -0.38, "PBE0-D3(BJ)": -0.39, "r²SCAN": -0.22}, "r²SCAN+rVV10": {"zero-point_energy_above_the_free_gas's_eV": 0.06, "gas's_wavenumbers_per_cm": [90, 120, 130, 170, 250, 350, 1030, 1630, 1640, 3440, 3560, 3570], "gas's_bonds_Å": [1.018, 1.019, 1.02], "nearest_contacts_Å": "H···H 2.31, H···H 2.33, H···H 2.38, H···H 2.42, H···H 2.42, H···O 2.46", "gas's_Bader_charge": 0.0, "from_its_centre_to_the_untouched_film's_nearest_atom_Å": 2.28, "film's_largest_move_Å": "H 0.38", "film's_strain_energy_eV": 0.03, "film's_bonds_changed": "none", "gas's_atoms_from_its_centre_Å": "N 0.00 -0.06 -0.02; H 0.68 0.49 -0.54; H -0.92 0.35 -0.16; H 0.21 0.05 0.97", "film's_atoms_within_4_Å_of_that_centre": "H 0.50 -2.31 1.15; H 0.99 2.22 1.28; H -0.59 -2.46 -1.09; H -0.96 1.32 -2.27; H 2.37 -1.90 0.11; H 2.26 0.50 2.15; H -2.47 0.42 -2.02; O -1.19 -0.49 2.96; H -1.38 2.42 1.72; O 2.86 0.50 -1.67; C 0.59 -2.60 2.20; C -2.01 1.25 -2.57; O -3.22 0.09 1.38; O 1.64 -1.49 -2.88; H 1.47 -2.11 2.62; C -0.12 -3.34 -1.53; Si -2.47 0.51 2.77; C 1.40 3.23 1.38; Si 3.00 -1.07 -2.08; Si -0.96 -2.11 3.07; C 3.19 -2.11 -0.57; H 0.56 -3.77 -0.78; C -1.91 2.25 2.66"}}}, "run_times": ["r²SCAN+rVV10 relaxation and vibrations of the free gas, in VASP (4 atoms): 650 s on 16 vCPUs (Intel Xeon).", "single points in r²SCAN+rVV10, then rev-vdW-DF2, then r²SCAN, then PBE0-D3(BJ), in VASP, 16 runs (4 to 147 atoms): 165 to 1,664 s each on 16 vCPUs (AMD EPYC, Intel Xeon).", "r²SCAN+rVV10 relaxation of the film alone, in VASP, 11 runs (143 atoms): 229 to 738 s each on 16 vCPUs (AMD EPYC, Intel Xeon).", "the search for sites and paths with the learned potential PET-MAD-S 1.6, 5 runs (147 atoms): 3,477 to 14,506 s each on 16 vCPUs (AMD EPYC, Intel Xeon).", "r²SCAN+rVV10 relaxation of the gas at a site, in VASP, 20 runs (147 atoms): 147 to 534 s each on 16 vCPUs (AMD EPYC, Intel Xeon).", "r²SCAN+rVV10 search for the saddle at a top, in VASP, 41 runs (147 atoms): 339 to 2,865 s each on 16 vCPUs (AMD EPYC, Intel Xeon).", "r²SCAN+rVV10 relaxations from both sides of the highest top, in VASP, 5 runs (147 atoms): 1,055 to 1,901 s each on 16 vCPUs (AMD EPYC, Intel Xeon).", "single points in r²SCAN+rVV10, in VASP, 10 runs (143 atoms): 216 to 357 s each on 16 vCPUs (AMD EPYC, Intel Xeon).", "r²SCAN+rVV10 vibrations of the gas in the held film, in VASP, 10 runs (147 atoms): 929 to 1,704 s each on 16 vCPUs (AMD EPYC, Intel Xeon).", "r²SCAN+rVV10 second search for a saddle, with the electrons converged to 1e-7 eV, in VASP, 9 runs (147 atoms): 543 to 1,661 s each on 16 vCPUs (AMD EPYC, Intel Xeon)."]}